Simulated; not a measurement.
{"material": "amorphous SiO₂/largely crystalline HfO₂ with an oxide layer of 50% W and 50% Zr, at 10.9×10¹⁴ cations/cm²", "family": "thinner and thicker dipole layers between amorphous silica and largely crystalline hafnia", "design": {"dopant": "Zr", "codopant": "W", "share": 50, "cations": 12}, "added_cations_1e14_per_cm2": {"W": 5.44, "Zr": 5.44}, "method": "Learned potentials made this structure. NEP89 quenched the two films, and PET-MAD relaxed them, and then, with every mass set to 25 u, melted the middle of the stack at 5000 K, held it at 3200 K for 4.5 ps, cooled it to 1400 K in 9 ps and then to 100 K, and relaxed it. r²SCAN at 500 eV (PAW, Γ point, dipole correction) then relaxed it for up to 12 steps, towards 0.12 eV/Å. Atoms tagged 0 stayed where the potentials put them, and those tagged 2 moved as one body. The undoped stacks' and crystalline oxides' values were calculated beforehand in the DFT code, with the same PAW files. A threshold shift is the vacuum step of a blank, which is the same stack with a layer of HfO₂, less this stack's. The blank's layer has as many cations as this one. What HSE06 adds to the blank is taken from a blank with eight. No cell was tested for whether bonds still join the silica to the hafnia.", "check_against_measurements": "At this dose the method failed its check. With La, Al and Y, mean shifts from the blank were 0.37 V off, where predicting no shift gives 0.29, though the three came out in the measured order. From the stack with no layer, which wasn't the check's zero, they were 0.20 V off. The measured values were interpolated or scaled from other doses, and the other elements and quantities are unchecked at this one. No measured shift was compared for W. No measured shift was compared for Zr.", "limits": "There is no silicon channel, gate metal or fixed charge, and the layer was put at the interface by hand. The potentials have no explicit long-range electrostatics. PET-MAD's energies favour large dipoles more than r²SCAN's do, so it probably exaggerates differences between layers. The slab's free faces can set its gap. The melt's height is fixed by an assumed volume for each oxide, which the added thickness mostly repeats.", "note": "This is one small glass. Its step scatters from glass to glass by 0.6 to 1.2 V, depending on the layer, so only the mean of many is a prediction. A state's shares are as the DFT code divides it among the atoms, and another division would give other shares.", "zero_of_the_shifts": "The blank only adds HfO₂ to HfO₂, which should shift nothing, yet its vacuum step lies 0.41 ± 0.05 V from that of the stack with no layer, for an unknown cause. So the zero of these shifts is unsure by about that much, and those from the blank were mostly more negative than the measured ones. This layer's mean shift is negative from the blank and positive from the stack with no layer, so the calculation doesn't show which way it moves a threshold.", "threshold_shift_of_all_cells_V": {"mean": -0.16, "standard_error": 0.068, "cells": 128, "mean_from_the_stack_with_no_layer": 0.25}, "r2SCAN": {"vacuum_step_hafnia_less_silica_eV": -1.679, "slab_gap_eV": 2.967, "highest_filled_state_shares": {"O": 0.95, "Si": 0.0, "Hf": 0.05, "W": 0.0, "Zr": 0.0}, "lowest_empty_state_shares": {"O": 0.41, "Si": 0.0, "Hf": 0.03, "W": 0.52, "Zr": 0.04}, "threshold_shift_V": -0.035, "largest_force_left_eV_per_angstrom": 0.551, "dopants": {"W": {"effective_coordination_number": 4.72, "oxygen_bond_angstrom": 1.853, "share_of_its_oxygens_on_Si": 0.14, "share_of_its_oxygens_on_Hf": 0.24}, "Zr": {"effective_coordination_number": 5.19, "oxygen_bond_angstrom": 2.078, "share_of_its_oxygens_on_Si": 0.17, "share_of_its_oxygens_on_Hf": 0.33}}, "Si_O_Si_bridges": 44, "oxygens_on_one_Si": 8, "O_O_bonds": 0}, "structure_from_the_learned_potentials": {"cell_angstrom": [10.5, 10.5, 32.0], "elements": "O Si Si O O Si Si O O Si O O O O O O Si Si O O O O O Si O O O O O Si O O Si Si Si O O O O O Si O Si O O Si O Si O O O O O O Si Si Si O Si O Si O O O O O Si Si Si O O O O O O O Hf O O Hf Hf O Hf O Hf O O Hf O O O Hf O O Hf O Hf O O Hf O O O O Hf O O O Hf Hf O O O Hf O Hf O Hf O O O Hf O Hf O Hf O O O Hf O O Hf O O Hf O Hf O O O Hf O O W W O O O W O O Zr O O Zr O O W Zr O O Zr O O O O O O O O O O Zr O O O O Zr W O O O O O W", "tags": "011101101001001000001100111100000101100011010011010001100011010011011000122121121211212112122221111211222212211222212111211221121211122122112122111111111111111111111111111111111111111111", "positions_angstrom": [[3.617, 1.126, 7.51], [1.026, 2.625, 10.545], [7.551, 0.481, 11.916], [7.988, 0.776, 10.381], [2.63, 7.328, 5.684], [7.232, 5.724, 11.783], [2.941, 2.712, 12.941], [6.095, 4.151, 5.92], [7.294, 6.794, 13.078], [1.507, 3.139, 6.306], [9.418, 0.23, 6.137], [1.815, 8.413, 9.959], [2.141, 4.634, 6.067], [0.182, 6.115, 6.129], [6.131, 2.909, 10.263], [10.441, 2.784, 5.974], [6.279, 2.517, 6.111], [1.749, 6.162, 6.46], [7.219, 9.412, 6.989], [8.988, 1.961, 8.06], [9.654, 8.46, 14.264], [8.825, 0.294, 12.919], [2.459, 2.173, 5.41], [8.832, 9.543, 7.09], [6.59, 4.368, 12.398], [4.411, 8.051, 11.28], [6.759, 9.581, 12.1], [2.042, 8.175, 12.449], [9.32, 8.074, 6.694], [2.61, 7.685, 8.779], [4.846, 8.746, 6.45], [6.202, 2.205, 7.71], [6.778, 5.261, 6.911], [9.936, 9.627, 13.126], [9.443, 6.507, 7.065], [0.282, 4.072, 10.088], [6.632, 1.721, 12.455], [1.699, 2.822, 7.901], [9.465, 6.393, 8.697], [7.808, 2.2, 5.659], [0.949, 8.006, 11.251], [6.2, 6.327, 10.686], [3.26, 8.761, 6.227], [0.451, 6.503, 10.956], [5.09, 1.649, 5.394], [9.194, 1.832, 6.435], [2.477, 1.99, 9.999], [3.552, 7.608, 12.59], [9.324, 9.931, 8.589], [8.605, 5.389, 10.996], [3.969, 6.852, 9.093], [2.619, 8.9, 7.705], [6.53, 4.688, 8.411], [10.21, 8.962, 11.642], [5.879, 3.018, 11.848], [3.077, 2.262, 8.537], [6.088, 8.315, 7.356], [6.265, 6.781, 6.866], [9.964, 5.54, 10.105], [1.532, 2.675, 12.103], [3.602, 1.123, 5.879], [4.279, 3.086, 12.088], [8.343, 5.433, 6.566], [1.749, 6.509, 8.067], [10.459, 1.453, 10.187], [4.918, 8.09, 18.264], [5.746, 3.326, 8.788], [9.202, 0.908, 9.314], [5.196, 7.388, 10.032], [5.972, 8.356, 8.989], [3.092, 10.142, 5.377], [4.138, 3.494, 8.637], [6.712, 2.779, 23.023], [0.187, 7.974, 24.6], [0.236, 9.725, 26.555], [3.033, 6.773, 19.275], [1.601, 9.723, 25.08], [7.366, 4.442, 20.762], [6.346, 9.72, 22.601], [6.85, 2.717, 25.098], [2.403, 9.831, 21.311], [5.439, 0.972, 24.61], [3.223, 3.548, 19.245], [5.773, 7.025, 20.56], [9.442, 4.468, 26.19], [8.113, 7.374, 19.112], [8.294, 9.721, 26.62], [5.88, 4.439, 22.206], [1.52, 6.194, 22.985], [7.962, 4.466, 24.812], [8.836, 0.614, 19.573], [6.85, 6.218, 25.098], [3.037, 9.722, 26.614], [8.296, 6.221, 26.62], [1.601, 2.722, 25.077], [1.214, 8.135, 20.844], [0.173, 7.685, 22.459], [9.256, 1.962, 17.564], [8.749, 8.223, 21.7], [6.853, 9.719, 25.094], [9.865, 5.939, 21.403], [4.197, 0.332, 21.089], [5.48, 2.717, 26.571], [5.435, 4.466, 24.612], [1.6, 6.224, 25.08], [2.716, 7.974, 24.796], [6.905, 6.224, 22.807], [7.965, 7.969, 24.807], [9.44, 7.97, 26.19], [2.771, 4.488, 22.637], [6.73, 3.147, 18.101], [5.436, 7.962, 24.611], [8.295, 2.716, 26.623], [9.442, 0.97, 26.189], [5.481, 6.215, 26.571], [5.463, 1.258, 22.373], [0.185, 4.472, 24.598], [0.151, 1.388, 22.378], [4.315, 5.834, 22.658], [4.11, 4.744, 17.9], [0.237, 2.723, 26.556], [0.135, 4.387, 20.354], [1.518, 2.858, 23.024], [4.183, 4.471, 26.192], [5.48, 9.719, 26.561], [7.976, 6.446, 20.852], [9.265, 4.334, 18.856], [2.719, 0.971, 24.794], [8.966, 0.413, 22.321], [4.184, 7.97, 26.192], [1.095, 9.672, 22.928], [10.489, 9.252, 18.795], [8.014, 2.696, 19.555], [2.714, 4.475, 24.796], [0.236, 6.221, 26.556], [7.836, 10.019, 21.061], [0.19, 0.977, 24.598], [4.185, 0.97, 26.191], [9.734, 2.824, 21.081], [2.076, 7.222, 14.82], [7.967, 0.969, 24.804], [5.22, 7.695, 22.519], [3.038, 2.722, 26.607], [3.038, 6.224, 26.611], [2.824, 5.566, 14.736], [4.442, 0.818, 15.381], [5.786, 0.019, 14.548], [2.098, 4.357, 20.807], [1.301, 3.77, 18.555], [1.385, 8.081, 18.84], [2.609, 3.874, 14.024], [4.425, 8.248, 13.793], [5.82, 4.212, 16.726], [9.434, 6.438, 16.426], [8.077, 9.858, 17.154], [6.321, 8.629, 13.78], [9.516, 5.559, 13.859], [3.406, 6.023, 12.91], [4.746, 6.3, 19.074], [4.633, 10.392, 19.006], [3.593, 8.572, 22.306], [6.198, 6.045, 17.856], [1.313, 9.137, 15.184], [4.276, 3.048, 22.28], [5.016, 0.204, 17.049], [1.704, 8.172, 17.125], [4.894, 2.571, 15.819], [3.435, 1.46, 13.848], [1.593, 5.02, 16.055], [6.721, 1.466, 20.788], [1.325, 0.944, 20.922], [4.735, 4.738, 20.258], [6.503, 9.639, 19.389], [6.914, 8.172, 17.794], [3.881, 1.794, 18.901], [0.539, 6.391, 18.831], [2.772, 9.402, 19.285], [2.981, 10.207, 15.591], [0.14, 5.036, 17.404], [8.426, 6.367, 14.902], [0.238, 10.357, 16.517], [4.398, 5.551, 15.492], [0.792, 10.307, 13.69], [7.32, 5.027, 15.45], [7.119, 7.868, 15.557], [9.489, 0.213, 17.776]]}, "structure_after_r2SCAN": {"cell_angstrom": [10.5, 10.5, 32.0], "elements": "O Si Si O O Si Si O O Si O O O O O O Si Si O O O O O Si O O O O O Si O O Si Si Si O O O O O Si O Si O O Si O Si O O O O O O Si Si Si O Si O Si O O O O O Si Si Si O O O O O O O Hf O O Hf Hf O Hf O Hf O O Hf O O O Hf O O Hf O Hf O O Hf O O O O Hf O O O Hf Hf O O O Hf O Hf O Hf O O O Hf O Hf O Hf O O O Hf O O Hf O O Hf O Hf O O O Hf O O W W O O O W O O Zr O O Zr O O W Zr O O Zr O O O O O O O O O O Zr O O O O Zr W O O O O O W", "tags": "011101101001001000001100111100000101100011010011010001100011010011011000122121121211212112122221111211222212211222212111211221121211122122112122111111111111111111111111111111111111111111", "positions_angstrom": [[3.617, 1.126, 7.51], [1.024, 2.619, 10.565], [7.549, 0.532, 11.88], [7.97, 0.817, 10.343], [2.63, 7.328, 5.684], [7.174, 5.752, 11.794], [2.96, 2.788, 12.97], [6.095, 4.151, 5.92], [7.102, 6.789, 13.089], [1.507, 3.139, 6.306], [9.418, 0.23, 6.137], [1.757, 8.417, 9.924], [2.141, 4.634, 6.067], [0.182, 6.115, 6.129], [6.128, 2.904, 10.257], [10.441, 2.784, 5.974], [6.279, 2.517, 6.111], [1.749, 6.162, 6.46], [7.219, 9.412, 6.989], [8.988, 1.961, 8.06], [8.823, 8.474, 14.06], [8.858, 0.345, 12.834], [2.459, 2.173, 5.41], [8.832, 9.543, 7.09], [6.597, 4.364, 12.386], [4.445, 8.135, 11.248], [6.754, 9.641, 12.075], [2.064, 8.249, 12.39], [9.32, 8.074, 6.694], [2.61, 7.685, 8.779], [4.846, 8.746, 6.45], [6.202, 2.205, 7.71], [6.778, 5.261, 6.911], [9.72, 9.511, 13.138], [9.443, 6.507, 7.065], [0.243, 4.058, 10.126], [6.64, 1.757, 12.446], [1.699, 2.822, 7.901], [9.465, 6.393, 8.697], [7.808, 2.2, 5.659], [0.946, 7.991, 11.247], [6.148, 6.294, 10.664], [3.26, 8.761, 6.227], [0.491, 6.469, 10.962], [5.09, 1.649, 5.394], [9.194, 1.832, 6.435], [2.47, 1.992, 9.998], [3.593, 7.776, 12.578], [9.324, 9.931, 8.589], [8.588, 5.482, 11.036], [3.969, 6.852, 9.093], [2.619, 8.9, 7.705], [6.53, 4.688, 8.411], [10.138, 8.83, 11.71], [5.873, 3.035, 11.833], [3.077, 2.262, 8.537], [6.088, 8.315, 7.356], [6.265, 6.781, 6.866], [9.945, 5.549, 10.124], [1.555, 2.666, 12.128], [3.602, 1.123, 5.879], [4.277, 3.114, 12.072], [8.343, 5.433, 6.566], [1.749, 6.509, 8.067], [10.465, 1.438, 10.199], [4.841, 8.397, 18.269], [5.746, 3.326, 8.788], [9.208, 0.912, 9.306], [5.19, 7.399, 10.025], [5.972, 8.356, 8.989], [3.092, 10.142, 5.377], [4.138, 3.494, 8.637], [6.584, 3.157, 23.019], [0.06, 8.358, 24.598], [0.109, 10.11, 26.553], [2.964, 7.062, 19.362], [1.475, 10.108, 25.078], [7.292, 4.846, 20.818], [6.282, 10.116, 22.576], [6.724, 3.101, 25.097], [2.325, 10.206, 21.272], [5.312, 1.356, 24.608], [3.173, 3.852, 19.255], [5.67, 7.388, 20.593], [9.315, 4.852, 26.189], [8.024, 7.756, 19.12], [8.167, 10.106, 26.619], [5.759, 4.839, 22.24], [1.39, 6.566, 22.982], [7.835, 4.851, 24.81], [8.8, 1.086, 19.402], [6.724, 6.602, 25.096], [2.91, 10.106, 26.613], [8.169, 6.605, 26.618], [1.474, 3.107, 25.076], [1.185, 8.439, 20.87], [0.069, 8.076, 22.465], [9.457, 2.201, 17.06], [8.659, 8.629, 21.702], [6.727, 10.103, 25.092], [9.763, 6.337, 21.354], [4.123, 0.734, 21.014], [5.354, 3.101, 26.569], [5.308, 4.851, 24.61], [1.473, 6.608, 25.078], [2.59, 8.358, 24.794], [6.784, 6.628, 22.838], [7.838, 8.353, 24.805], [9.314, 8.354, 26.188], [2.654, 4.867, 22.635], [6.72, 3.488, 18.18], [5.309, 8.347, 24.61], [8.168, 3.101, 26.622], [9.316, 1.355, 26.187], [5.354, 6.6, 26.569], [5.357, 1.616, 22.375], [0.058, 4.857, 24.597], [0.08, 1.78, 22.355], [4.185, 6.245, 22.668], [4.082, 5.067, 17.945], [0.111, 3.107, 26.554], [0.073, 4.804, 20.305], [1.421, 3.239, 23.034], [4.057, 4.855, 26.191], [5.353, 10.104, 26.56], [7.871, 6.883, 20.876], [9.23, 4.513, 18.792], [2.592, 1.356, 24.792], [8.889, 0.841, 22.208], [4.057, 8.354, 26.191], [0.966, 10.047, 22.89], [10.429, 9.472, 18.804], [7.892, 3.123, 19.736], [2.588, 4.86, 24.795], [0.11, 6.605, 26.555], [7.753, 10.416, 20.981], [0.063, 1.361, 24.597], [4.058, 1.354, 26.189], [9.677, 3.261, 21.118], [2.114, 7.407, 14.864], [7.84, 1.354, 24.802], [5.093, 8.092, 22.53], [2.911, 3.107, 26.605], [2.911, 6.608, 26.61], [2.818, 5.727, 14.713], [4.688, 1.105, 15.429], [5.92, 0.196, 14.55], [2.005, 4.68, 20.802], [1.286, 4.102, 18.525], [1.274, 8.291, 18.902], [2.643, 4.028, 13.973], [4.399, 8.512, 13.769], [5.88, 4.555, 16.76], [9.506, 6.742, 16.329], [8.119, 10.161, 17.071], [6.37, 8.742, 13.798], [9.509, 5.731, 13.849], [3.462, 6.194, 12.944], [4.682, 6.625, 19.093], [4.524, 10.711, 18.953], [3.531, 9.1, 22.407], [6.159, 6.366, 17.918], [1.699, 9.399, 15.437], [4.157, 3.423, 22.3], [5.31, 0.545, 17.085], [1.789, 8.322, 17.219], [5.134, 2.853, 15.734], [3.476, 1.585, 13.946], [1.511, 5.148, 15.962], [6.658, 1.824, 20.824], [1.278, 1.342, 20.909], [4.675, 5.058, 20.304], [6.408, 10.01, 19.39], [6.845, 8.538, 17.744], [3.789, 2.114, 18.76], [0.423, 6.618, 18.803], [2.687, 9.711, 19.292], [3.2, 10.556, 15.886], [0.067, 5.176, 17.301], [8.453, 6.624, 14.846], [0.376, 10.475, 16.584], [4.367, 5.71, 15.516], [0.55, 9.929, 13.922], [7.358, 5.288, 15.528], [6.927, 8.047, 15.686], [9.517, 0.575, 17.657]]}, "run_times": ["melt and quench of 2 cells with the learned potential PET-MAD, 64 runs (186 atoms): 4,592 to 6,851 s each on 4 vCPUs (AMD EPYC).", "r²SCAN relaxation, 128 runs (186 atoms): 148 to 1,033 s each on 16 vCPUs (AMD EPYC, Intel Xeon).", "HSE06 single point, 4 runs (186 atoms): 611 to 1,264 s each on 16 vCPUs (AMD EPYC, Intel Xeon)."]}